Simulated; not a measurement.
{"formula": "CuGa3P2Se2", "space_group": "P-4m2", "property": "Pockels effect", "method": {"name": "r²SCAN perturbation theory for χ⁽²⁾, the Raman tensors, the Born charges and the vibrations at Γ, in a clamped cell at 0 K and at low optical frequency", "program": "The DFT code, with our own scripts for combining those by Veithen, Gonze and Ghosez's formula", "known_error": "In our tests on three crystals whose gaps in r²SCAN are under 1.5 eV, CdSe's r was 0.9 times the measured one, GaAs's 1.4 times, and CuCl's had the wrong sign."}, "notes": ["r is in Voigt's notation, with x, y and z along a, b and c. Symmetry gives the entries that aren't listed, and all change sign in the inverted crystal.", "Each largest value is over all polarisations of the light and directions of the field. The field's sense, which isn't given, is the one that makes r positive, and its parts' signs follow that.", "A field E changes the refractive index n by −n³rE/2.", "Copper's filled 3d levels lie too high in r²SCAN, which often makes the gap far too narrow, so the electrons' response may be several times too large.", "The remaining notes are on the crystal's structure and ground state.", "r²SCAN puts Cu's and Ag's filled d levels too high, so such a compound's gap is typically 0.6 to 1.1 eV too narrow, and can close."], "structure": {"cell": {"a": 3.884, "c": 11.143}, "sites": [["Cu", "1a", 0, 0, 0], ["Ga", "1d", 0, 0, 0.5], ["Ga", "2f", 0.5, 0.5, 0.2578], ["P", "2g", 0, 0.5, 0.3783], ["Se", "2g", 0, 0.5, 0.8745]], "relaxed_in": "r²SCAN", "starting_structure": "a calculated one, made by putting other elements into a structure from the Materials Project or the Crystallography Open Database and relaxing it with the learned potential PET-OMat"}, "values": {"largest_r_pm_per_V": 2.85, "largest_n3r_pm_per_V": 82.2, "largest_n3r_over_the_permittivity_along_the_field_pm_per_V": 7.1, "of_the_largest_r": {"light_polarised": "at θ = 54° from z and φ = 0° from x", "field": "at θ = 56° from z and φ = 0° from x", "electrons_part_pm_per_V": 3.06, "ions_part_pm_per_V": -0.21, "clamped_permittivity_along_the_field": 11.6, "vibrations_that_give_most": [{"frequency_cm-1": 191, "part_pm_per_V": 0.37, "kinetic_energy": "56% on Se and 43% on Cu"}, {"frequency_cm-1": 226, "part_pm_per_V": -0.3, "kinetic_energy": "52% on Se and 48% on Ga"}]}, "r_pm_per_V": {"r51": -2.48, "r13": -2.43}, "electrons_parts_pm_per_V": {"r51": -2.61, "r13": -2.73}, "ions_parts_pm_per_V": {"r51": 0.13, "r13": 0.29}, "refractive_indices_for_light_polarised": {"across c": 3.044, "along c": 3.114}}, "ground_state": {"method": "r²SCAN", "program": "dft", "energy_above_hull_meV_per_atom": 8, "magnetic_order": "none"}, "notes_on_the_results": {"notes": ["The electrons' response keeps r²SCAN's own gap, which is about 0.8 eV on its k-mesh, though a mesh can miss the band edges. The cell is clamped, as above its acoustic resonances, so the part that a piezoelectric strain adds is left out.", "The product n³r is largest for about the same light and field as r.", "The ratio of n³r to the clamped permittivity along the field is largest for about the same light and field as r."]}, "run_times": {"this_property": ["r²SCAN DFPT Raman tensors and χ⁽²⁾ with their ground state (8 atoms, 72 k-points, 1,536-point k-mesh for the density and further k-points of its own for the field's response): 8.3 min on 16 vCPUs (AMD EPYC).", "r²SCAN DFPT Γ-point phonons, permittivity and Born charges with their ground state (8 atoms, 128 k-points, 128-point k-mesh for the density and further k-points of its own for the field's response): 39 s on 16 vCPUs (AMD EPYC).", "Together these used 2.4 vCPU-hours."]}}